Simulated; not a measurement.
{"formula": "Hf2ZrNi9", "space_group": "P4/mmm", "property": "optical response and colour of a metal", "method": {"name": "r²SCAN", "program": "dft", "known_error": "In our tests on 21 metals, its reflectance near 633 nm missed the measured one by 4 percentage points in the median, but by 19 to 28 in copper, TiN and AuAl₂, and in an earlier test by 38 in VN."}, "notes": ["The spectrum is that of independent particles, without local fields or spin–orbit coupling. The free electrons' damping isn't calculated, but taken as 0.1 eV. The transitions between bands are smeared by 0.1 eV, and their lifetimes, which would smooth peaks and dips, are left out.", "A reflectance is a flat surface's at normal incidence, and the colour is that of its mirror reflection in daylight. They and ε are means over polarisations. The film is free-standing and has that mean ε, and the sunlight is AM1.5G. The sphere is far smaller than the wavelength, and a value for a range is a mean over photon energy. The dip is the lowest clear local minimum from 390 to 750 nm, and its place is only rough.", "The lowest plasmon is taken as the first energy at which ε₁ rises through zero with an ε₂ under 2, or under 5 if that zero is sharp. The strongest peak of energy loss can lie far higher. Over 8 eV ε₁ often grazes zero, so the plasmon can be many eV wide, and another zero could have counted. Its energy hasn't been tested against measurement."], "caution": "The crystal's structure or ground state is in some doubt; see the notes after the results.", "values": {"unscreened_plasma_energy_of_free_electrons_eV": 2.31, "least_unscreened_plasma_energy_over_polarisations_eV": 2.23, "polarisation_of_plasmon_and_onset": "none, as they are those of the mean ε", "lowest_plasmon_eV": 15.72, "interband_onset_eV": null, "reflectance_percent": {"450 nm": 59, "550 nm": 67, "633 nm": 60, "650 nm": 60}, "permittivity_at_633_nm": {"ε1": 17, "ε2": 40}, "dip_in_reflectance": {"wavelength_nm": 480, "reflectance_percent": 58}, "interband_ε2": {"0.5 eV": 3.2, "0.75 eV": 14, "1 eV": 14, "1.25 eV": 18, "1.5 eV": 40, "2 eV": 41, "3 eV": 27, "5 eV": 7.3}, "colour_CIELAB": {"L*": 84, "a*": -4, "b*": 4, "C*": 6}, "sunlight_absorbed_by_an_opaque_piece_percent": 41, "daylight_through_a_10_nm_film_percent": 9, "width_of_hyperbolic_range_eV": 0.0, "absorption_of_a_small_sphere_in_water_um2_per_um3": {"400 to 700 nm": 7.8, "700 to 1350 nm": 1.5}, "mean_interband_ε2_from_800_to_2500_nm": 18}, "structure": {"cell": {"a": 3.701, "c": 11.115}, "sites": [["Hf", "2g", 0, 0, 0.3338], ["Zr", "1a", 0, 0, 0], ["Ni", "1c", 0.5, 0.5, 0], ["Ni", "2e", 0, 0.5, 0.5], ["Ni", "2h", 0.5, 0.5, 0.3339], ["Ni", "4i", 0, 0.5, 0.1677]], "relaxed_in": "r²SCAN", "starting_structure": "a calculated one from the Alexandria database"}, "ground_state": {"method": "r²SCAN", "program": "dft", "energy_above_hull_meV_per_atom": 39, "magnetic_order": "none"}, "notes_on_the_results": {"notes": ["The free electrons' plasma energy is 2.31 eV (2.4 across c and 2.2 along c). The mean ε₁ first rises through zero at 0.37 eV, but with an ε₂ of 12 that is too damped to count as a plasmon. The lowest zero that is sharp, or has little loss, is the plasmon at 15.72 eV.", "Up to 8 eV, the mean ε₂ of the transitions between bands has local peaks of 51 at 1.7 eV and 49 at 2.2 eV. It is already over 1 at 0.3 eV, the lowest energy that is looked at, so no onset is given. A clear window, in which it stays under 1 just above the plasmon, is looked for only where the plasmon lies under 5 eV.", "The absorption of a small sphere of it in water has no strong, clear peak between 0.5 and 5 eV, but rises to 72 μm² per μm³ by 5 eV. The sphere's plasmon needs ε₁ near −3.5 and a small ε₂.", "From 2.67 eV to 2.72 eV, ε₁ is negative for one polarisation and positive for another. But to count as hyperbolic it has to be larger in size than ε₂ in both, and no such range is 0.05 eV wide. Within that stretch it comes nearest at 2.69 eV, where ε is −0.20 + 28i across c and 0.28 + 28i along c.", "The remaining notes are on the crystal's structure and ground state.", "Another structure of this formula, one built by analogy in space group R-3m, lies 38 meV per atom below the crystal."]}, "run_times": {"this_property": ["r²SCAN single point with independent-particle optics (12 atoms, 392 k-points, 224 bands, k·p interpolation between the k-points): 6.3 min on 4 vCPUs (Intel Xeon)."]}}